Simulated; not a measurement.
{"film": "amorphous Ga–Zn oxide (Ga:Zn = 1:5)", "defect": "one added H", "method": "Plane-wave PAW DFT in VASP 6.6.1, with the potentials In_d, Ga_d_GW, Zn, O and H, at 450 eV, in a periodic amorphous cell of about 72 metal atoms, made self-consistent at the one k-point (¼, ¼, ¼). Each run begins with a rough one in PBEsol, which in a charged cell gives a BRMIX warning, as it starts from neutral atoms. Every run is a single point at a structure that r²SCAN relaxed in our DFT code, in a cell that a learned potential had quenched. A defect's structure is a minimum from a search about one site. It needn't be the lowest there, nor its charge the stable one. The cell has one defect for about 100 O, and a uniform background cancels any charge. Its O are matched to the perfect film's by the least movement, which also names any vacant site, and a distance from the defect is from the nearest of that site and its H. r²SCAN and LAK are meta-GGAs, and HSE06 is a screened hybrid. A quadrupole coupling, as NMR sees it, is C_Q = eQV_zz/h, where V_zz is the largest principal value in size of the electric field gradient at the nucleus, with the atoms at rest and no spin. η is that tensor's asymmetry, from 0 to 1, and near 1 the sign of C_Q means little. Q is 2.85783 for ²H, −25.58 for ¹⁷O, 772 for ¹¹⁵In, 107 for ⁷¹Ga and 122 for ⁶⁷Zn, in mb (Pyykkö, Mol. Phys. 116, 1328, 2018), the last good to 8%. The cores are frozen, so their polarisation is left out. The atoms described are any H, any hydroxyl's O, the nearest metal to any H on metal and, where electrons are trapped, the nearby metal or pair of metals whose spheres gain most s electrons in r²SCAN. Beside an H, those must also match the metals that hold the electrons in our DFT code. If that leaves no O or no metal, the most changed one is added, which is that within 4 Å whose 1s level the defect moves most, up or down. In, Ga and Zn count as bonded to O within 2.65, 2.35 and 2.5 Å, and to H within 2.45, 2.2 and 2.25, and H to O within 1.3.", "film's_making": "The film is modelled by 7 cubic, periodic and stoichiometric cells of 150 atoms, with no surface and no hydrogen of their own. A learned potential cooled each from a melt, at 30 K/ps from 1,900 to 700 K, at no pressure. Most compositions were cooled more slowly, but those like this one then tend to crystallise. 1 more of this film's cells was dropped for beginning to crystallise. r²SCAN relaxed the cells to zero pressure, though a cube keeps a shear stress of about 1 GPa, and aged them: it put a vacancy (neutral, and +2) or a proton at each O, or a hydride beside each metal atom, relaxed, undid that and relaxed again, and kept any form that was over 0.04 eV lower with no O–O or metal–metal bond. A wider search can still find lower ones. A sputtered or ALD film isn't made so, and its structure may differ.", "known_errors": "Against PySCF's r²SCAN with all electrons in 11 small molecules, the gradients at In, Ga and Zn were on average 10 to 12% too small with the usual potentials, and 2 to 4% with semicore ones, which free the next s and p shells. With either they were about 4% too small at O, and 3% too large at H. In four cells of amorphous InGaZnO₄, semicore potentials raised In's by 10%, Ga's by 9% and Zn's by 4%. No value here is corrected for that. In five defects' cells with the usual potentials, a cutoff of 600 eV or four k-points moved an element's in r²SCAN by under 1% on average. No larger cell was tried, and no second code has repeated a film.", "lab_check": "Against seven measured couplings of Zn, Ga and O in crystalline oxides and hydroxides, r²SCAN's median miss was 20%, which misses our bar of 15%, LAK's 20% and HSE06's 18%. r²SCAN's were 20 to 26% too small at three Ga, 43% at the one Zn, and up to 17% too large at three O. With semicore potentials, which we tried afterwards, its median miss was 18%. We found none at In or H, or in a film.", "series": "Quadrupole couplings: added H atoms in amorphous Ga–Zn oxide (Ga:Zn = 1:5)", "cell": {"name": "cell 2, site 72", "atoms_with_no_defect": "Ga12 Zn60 O78", "side_Å": 12.43, "film's_density_g/cm³": 5.27}, "charge": "+1", "hydrogen_is": "a hydroxyl", "atoms_within_4_Å_of_the_defect_or_described_below,_by_their_numbers_in_this_cell,_xyz_in_Å": "H 150: 0.00 0.00 0.00; O 123: -0.54 -0.83 0.13; O 94: 0.88 1.47 0.40; Zn 59: 0.28 -1.48 1.74; Zn 63: -0.29 -1.72 -1.72; Zn 23: -2.42 0.02 0.48; Zn 66: -0.17 1.73 2.10; O 100: -0.17 -0.17 -2.76; O 115: 2.26 -0.97 1.42; O 72: -1.93 0.95 2.06; Zn 17: 2.50 0.94 1.39; Ga 11: 0.97 2.70 -0.93; Zn 28: -1.67 0.98 -2.50; Zn 20: 2.81 -1.57 -0.37; O 109: 1.43 -2.57 -1.38; O 122: -3.00 0.95 -1.10; O 88: -0.62 2.73 -1.94; O 139: -0.55 -1.00 3.60; O 74: 1.43 1.31 3.29; O 146: -3.59 -1.50 0.31", "nuclei": [{"nucleus": "²H of atom 150", "is": "a hydroxyl's H", "neighbours_(and_how_many_O_each_metal_has)": "nearest O at 0.997 and 1.76 Å; its O has Zn at 1.92 Å (4 O), Zn at 2.07 Å (4 O), Zn at 2.09 Å (4 O)", "C_Q_MHz": {"r²SCAN": 0.204, "LAK": 0.202, "HSE06": 0.205}, "η": {"r²SCAN": 0.03, "LAK": 0.04, "HSE06": 0.03}}, {"nucleus": "¹⁷O of atom 123", "is": "a hydroxyl's O", "neighbours_(and_how_many_O_each_metal_has)": "Zn at 1.92 Å (4 O), Zn at 2.07 Å (4 O), Zn at 2.09 Å (4 O); H at 0.997 Å", "from_the_defect_Å": 1.0, "in_the_perfect_film": "Zn at 1.88 Å (4 O), Zn at 1.95 Å (4 O), Zn at 1.97 Å (4 O), Zn at 2.34 Å (5 O)", "moved_from_there_Å": 0.93, "in_the_perfect_film_in_r²SCAN": {"C_Q_MHz": 3.09, "η": 0.98}, "C_Q_MHz": {"r²SCAN": -4.33, "LAK": -4.7, "HSE06": -4.38}, "η": {"r²SCAN": 0.76, "LAK": 0.68, "HSE06": 0.75}}, {"nucleus": "⁶⁷Zn of atom 63", "is": "the most changed metal within 4 Å", "neighbours": "O at 1.87, 1.94, 2.00 and 2.07 Å; nearest metal Zn at 3.02 Å", "from_the_defect_Å": 2.45, "in_the_perfect_film": "O at 1.87, 1.95, 1.96 and 2.11 Å; nearest metal Zn at 2.83 Å", "moved_from_there_Å": 0.16, "in_the_perfect_film_in_r²SCAN": {"C_Q_MHz": 22.6, "η": 0.93}, "C_Q_MHz": {"r²SCAN": -21.4, "LAK": -21.6, "HSE06": -22.5}, "η": {"r²SCAN": 0.82, "LAK": 0.83, "HSE06": 0.78}}], "other_atoms_within_4_Å": {"columns": "the atom (and its neighbours), its distance from the defect in Å, C_Q in MHz in the perfect film in r²SCAN, the same here in r²SCAN, LAK and HSE06, and η here in r²SCAN", "rows": ["O 94 (GaZn2) 1.76 -4.58 -3.94 -3.71 -4.11 0.54", "Zn 59 (4 O) 2.30 -30.4 -27.7 -27.8 -28.8 0.76", "Zn 23 (4 O) 2.47 23.5 23.8 24.3 24.7 0.85", "Zn 66 (4 O) 2.73 18.5 17.7 18.0 18.2 0.23", "O 100 (Zn3) 2.77 3.07 2.91 2.66 3.06 0.15", "O 115 (Zn4) 2.84 -2.03 -2.45 -2.34 -2.52 0.64", "O 72 (GaZn2) 2.98 3.53 3.57 3.37 3.67 0.03", "Zn 17 (4 O) 3.01 24.8 22.9 23.3 23.4 0.58", "Ga 11 (4 O) 3.02 -22.6 -20.4 -20.4 -21.2 0.64", "Zn 28 (4 O) 3.17 -23.4 22.9 23.2 23.6 0.96", "Zn 20 (4 O) 3.24 20.4 18.2 18.5 18.5 0.36", "O 109 (Zn4) 3.25 -1.63 -1.61 1.53 1.62 1.00", "O 122 (Zn4) 3.33 -1.32 -1.27 -1.24 -1.28 0.71", "O 88 (GaZn3) 3.40 -3.87 -3.89 -3.74 -4.04 0.31", "O 139 (GaZn3) 3.78 -1.46 -1.30 -1.15 -1.42 0.22", "O 74 (GaZn3) 3.82 3.48 3.39 3.24 3.51 0.69", "O 146 (Zn3, was Zn5) 3.90 -1.63 2.48 -2.32 2.60 0.95"]}, "run_times": ["r²SCAN ground state, with core levels and field gradients, in VASP, 2 runs (150 to 151 atoms): 541 to 870 s each on 16 vCPUs (AMD EPYC).", "LAK ground state, with core levels and field gradients, in VASP (151 atoms): 578 s on 16 vCPUs (AMD EPYC).", "HSE06 ground state, with core levels and field gradients, in VASP (151 atoms): 2,202 s on 16 vCPUs (Intel Xeon)."]}